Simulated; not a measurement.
{"formula": "CaFe2Al2B", "space_group": "P4/mmm", "property": "magnetocrystalline anisotropy and orbital moments", "method": {"name": "r²SCAN with spin–orbit coupling, in the projected form, by second variation, summed by tetrahedra, without the spins' canting", "program": "dft", "known_error": "On 20 ferromagnetic metals in our tests, given their measured structures and orders, it had the measured easy direction for 16 and the anisotropy constant within a factor of two for 10, but another order can reverse its sign. r²SCAN has no unique form for spins that can tilt. On 60 random magnets with small cells, in the DFT code but with smearing, older PAW data and coarser k-meshes, the spin–orbit part in its multicollinear form, which we trust less, differed from the projected form's by a median of 21%, and had the other sign for 6."}, "notes": ["In the calculated order, spins are opposed in half of the Fe–Fe pairs at 2.84 Å and in all at 4.01 Å. The real crystal's pattern can be another.", "The anisotropy is for 0 K, and includes the dipolar energy. We haven't tested the orbital moments against measurements.", "The remaining notes are on the crystal's structure and ground state.", "r²SCAN puts the magnetic metals Cr, Fe and Co too low in energy beside many of their compounds, so one that has been made can seem unstable, most of all where that element is among its competing phases.", "r²SCAN can give a metal moments that are too large, or that the real one lacks, and can choose the wrong order."], "caution": "The crystal's structure or ground state is in some doubt; see the notes after the results.", "values": {"anisotropy_constant_MJ_per_m3": 0.067, "anisotropy_energy_meV_per_magnetic_atom": 0.019, "easy_axis": "c", "hard_axis": "[110]", "direction_is_clear_of_the_k_point_error": true, "orbital_moments_μB": {"spins along c": {"Fe": 0.031}, "spins along [1 −1 0]": {"Fe": 0.046}}}, "structure": {"cell": {"a": 4.011, "c": 5.635}, "sites": [["Ca", "1a", 0, 0, 0], ["Fe", "2e", 0, 0.5, 0.5], ["Al", "2h", 0.5, 0.5, 0.2431], ["B", "1b", 0, 0, 0.5]], "relaxed_in": "r²SCAN", "starting_structure": "a calculated one from the Alexandria database"}, "ground_state": {"method": "r²SCAN", "program": "dft", "energy_above_hull_meV_per_atom": 126, "magnetic_order": "antiferromagnetic"}, "notes_on_the_results": {"notes": ["Spin–orbit coupling is added to the collinear state by second variation. In r²SCAN the spin moments within atomic spheres are Fe ±1.84 μB.", "The easiest direction is c. Spins along [1 −1 0] cost 0.0189 meV per magnetic atom more, and along [110], the hardest, 0.0319. The barrier between the first two is K = 0.067 MJ/m³, to within about 0.007 from the k-points and how they are summed. The order has less symmetry than the crystal, and these directions are for one of its domains.", "In meV per magnetic atom, the energy along [1 −1 0] less that along c is made of +0.0334 from spin–orbit coupling in second variation with smearing, +0.0024 from removing the smearing and −0.0169 from the dipolar fields between the atoms (without a sample's shape). Half the change in each element's spin–orbit energy is Ca −0.0019, Fe +0.0318, Al +0.0032, B +0.0002. That splits what two elements cause together equally between them, and would add up to the first part if second order were exact.", "Orbital moments are means over a site's atoms, projected on orthogonalised (Löwdin) atomic orbitals, in second variation, and positive where parallel to the atom's spin.", "The dipolar part is summed over the spin density of the run without spin–orbit coupling. It leaves out each atom's field on itself, taking an atom to be all the points that lie nearest to it. With touching spheres as the atoms, it would be −0.0136 meV per magnetic atom, in place of −0.0169.", "In its projected form, r²SCAN sees the spin density only along the direction that is being tested, so a tilt of the spins away from that direction has no exchange field. Symmetry lets the spins cant when they lie along some of these directions. The projected form leaves out the energy of that canting, which can exceed the whole anisotropy, and reverse its sign.", "The finest k-mesh has 2,000 points. The directions' energies are summed on it by tetrahedra, which have no smearing but converge more slowly with the k-mesh. The density, the spin and orbital moments and the elements' shares have a Gaussian smearing of 0.1 eV. The PAW data and the cutoff, of 561 eV, are the defaults of the DFT code.", "The remaining notes are on the crystal's structure and ground state.", "In its magnetic order, a distortion strains the crystal by up to 1.3%, which is averaged out in the structure that is given."]}, "run_times": {"this_property": ["r²SCAN single point (12 atoms, 250 k-points, spin-polarised): 45 s on 4 vCPUs (Intel Xeon).", "NumPy and SciPy, dipolar sum over the spin density: 8 s on 4 vCPUs (Intel Xeon).", "r²SCAN single point with force-theorem magnetic anisotropy, continued from the converged state (12 atoms, 250 k-points, 2,000-point k-mesh for the non-self-consistent bands, spin-polarised): 7.6 min on 4 vCPUs (Intel Xeon).", "Together these used 34 vCPU-minutes."]}}